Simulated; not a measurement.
{"material": "amorphous SnTiO₄ on GaN", "family": "amorphous insulators on GaN and silicon carbide", "design": {"channel": "GaN", "host": "Ti", "guest": "Sn", "share": 0.5, "nitrogen": 0}, "what": "one cell of amorphous SnTiO₄", "formula": "Sn18Ti18O72", "method": "Quenched from the melt with the learned potential PET-MAD, which also gave the vibrations, and relaxed with its cell in r²SCAN (our DFT code). The gap with vibrations is from one snapshot, so its difference from the gap at rest is noisy. A gap is at Γ. It passes over one filled level for every 20 anions, and up to as many empty ones that are spread over fewer than ten atoms. The optical permittivity is from r²SCAN in VASP.", "check_against_measurements": {"summary": "Barriers for holes were compared with 18 photoemission values from three groups, mostly of simple oxides on GaN. A change of insulator within one group's values was 0.63 eV off, against 1.03 eV for predicting no change, but among the metal oxides alone it was hardly better than predicting no change. Barriers for electrons failed the same check (1.6 eV off, no better than no change), and oxynitrides, the interface's own dipole and the other properties are unchecked.", "properties": {"barrier for holes": {"bar": "missed, with an error in a change of 0.63 eV, where 0.5 was allowed and predicting no change gives 1.03", "least_change_taken_as_resolved": "0.65 eV"}}, "failed": {"barrier for electrons": "an error in a change of 1.63 eV, against a bar of 0.50 and 1.60 for predicting no change"}}, "known_limit": "Against 12 measured cases on GaN and SiC, ten of this method's conduction edges were within about 0.8 eV, as often high as low. MgO's was about 3 eV too low, and that of an oxide of Al and Ti 1.5 eV too high. So a change in the barrier for electrons between insulators was no better than predicting none.", "caveats": ["By our own rule, a cell is partly crystallised if its cations' strongest Bragg peak is over half a perfect crystal's. Glassy ones have 0.15 to 0.4 of it, and some lie between.", "The hybrid's gaps of these glasses can miss those of real films by about 2 eV either way. Silica's is 9.9 eV against a measured 8.9 (Afanas'ev and Stesmans, 2000), and MgO's barriers on GaN are 2.3 eV for holes and 0.1 for electrons, against a measured 1.2 and 2.8 (Supardan and colleagues, 2019)."], "quench_ps": 14.7, "partly_crystallised": false, "density_g_cm3": 4.489, "optical_permittivity_zz": 3.928, "gap_ev": {"r2scan": 2.981, "hse06": 4.034, "dielectric_dependent_pbe0": 4.826, "dielectric_dependent_pbe0_with_vibrations": 4.644}, "cations": {"Sn": {"anions_around": 5.556, "median_bond_angstrom": 2.049}, "Ti": {"anions_around": 5.222, "median_bond_angstrom": 1.907}}, "largest_force_left_ev_angstrom": 0.046, "structure_from_learned_potential": {"lattice_angstrom": [[11.546, 0.0, 0.0], [0.0, 11.546, 0.0], [0.0, 0.0, 11.546]], "sites_fractional": [["Ti", 0.5465, 0.8488, 0.6452], ["Sn", 0.8783, 0.479, 0.5175], ["Ti", 0.8786, 0.9085, 0.8883], ["O", 0.1398, 0.8565, 0.7194], ["Sn", 0.2521, 0.2313, 0.7171], ["O", 0.4125, 0.0842, 0.0255], ["Sn", 0.7329, 0.4385, 0.7375], ["O", 0.4586, 0.9273, 0.2186], ["O", 0.6123, 0.1666, 0.8693], ["O", 0.6723, 0.1179, 0.354], ["O", 0.9234, 0.9181, 0.0629], ["Ti", 0.9548, 0.2548, 0.6869], ["O", 0.0868, 0.745, 0.3333], ["O", 0.3381, 0.3977, 0.3459], ["O", 0.4215, 0.7665, 0.6354], ["O", 0.4171, 0.1885, 0.7284], ["O", 0.1682, 0.0369, 0.0593], ["O", 0.1766, 0.1323, 0.8401], ["Sn", 0.335, 0.0537, 0.5113], ["Ti", 0.6657, 0.4049, 0.0196], ["Sn", 0.1026, 0.8729, 0.0507], ["Sn", 0.2015, 0.3709, 0.4487], ["O", 0.0135, 0.196, 0.1199], ["O", 0.0298, 0.9662, 0.8837], ["Ti", 0.8459, 0.7875, 0.1146], ["O", 0.7201, 0.2327, 0.0458], ["O", 0.961, 0.8651, 0.5056], ["Sn", 0.3167, 0.0189, 0.1602], ["Ti", 0.4298, 0.4635, 0.8475], ["O", 0.0127, 0.7341, 0.1115], ["O", 0.275, 0.9595, 0.3836], ["O", 0.2102, 0.7529, 0.5181], ["O", 0.6476, 0.571, 0.0294], ["O", 0.7782, 0.7821, 0.9685], ["O", 0.4885, 0.987, 0.57], ["Ti", 0.1523, 0.4918, 0.7345], ["O", 0.5419, 0.2119, 0.1684], ["Ti", 0.108, 0.0108, 0.7448], ["O", 0.1029, 0.3306, 0.7141], ["Ti", 0.9856, 0.3073, 0.2232], ["Ti", 0.0968, 0.1807, 0.9871], ["O", 0.1127, 0.5271, 0.8831], ["O", 0.6219, 0.2078, 0.5898], ["O", 0.5097, 0.4045, 0.9844], ["O", 0.9097, 0.4778, 0.711], ["Ti", 0.5595, 0.1262, 0.0209], ["Ti", 0.8013, 0.2036, 0.901], ["O", 0.5929, 0.8409, 0.7965], ["O", 0.2344, 0.8613, 0.1795], ["O", 0.4578, 0.5418, 0.1945], ["O", 0.2684, 0.6175, 0.7419], ["Ti", 0.4741, 0.579, 0.0536], ["O", 0.4963, 0.6013, 0.8528], ["O", 0.5595, 0.3883, 0.7618], ["O", 0.7085, 0.4154, 0.1733], ["O", 0.9965, 0.7327, 0.8716], ["O", 0.0004, 0.1042, 0.6719], ["O", 0.6239, 0.988, 0.0496], ["O", 0.6241, 0.6086, 0.3431], ["O", 0.4552, 0.1426, 0.4263], ["O", 0.8566, 0.2525, 0.2826], ["Sn", 0.9016, 0.6551, 0.7505], ["O", 0.3344, 0.5233, 0.982], ["O", 0.4491, 0.5165, 0.541], ["Sn", 0.2548, 0.7934, 0.3433], ["Ti", 0.7387, 0.5498, 0.2628], ["Sn", 0.8056, 0.8456, 0.5686], ["O", 0.019, 0.5527, 0.4227], ["O", 0.8066, 0.0423, 0.8805], ["O", 0.5609, 0.3565, 0.3432], ["O", 0.1925, 0.574, 0.1793], ["O", 0.2402, 0.0526, 0.6524], ["O", 0.3004, 0.3967, 0.7725], ["Sn", 0.042, 0.712, 0.5071], ["Ti", 0.1531, 0.7318, 0.8115], ["Sn", 0.0313, 0.6069, 0.2377], ["O", 0.2092, 0.7905, 0.9428], ["O", 0.7192, 0.9919, 0.5636], ["O", 0.3661, 0.6674, 0.3865], ["O", 0.0049, 0.4523, 0.143], ["O", 0.8219, 0.4654, 0.3559], ["O", 0.736, 0.611, 0.7923], ["O", 0.6525, 0.7703, 0.5619], ["O", 0.2051, 0.4949, 0.5627], ["O", 0.9425, 0.3169, 0.547], ["O", 0.8728, 0.6627, 0.5681], ["Sn", 0.632, 0.7087, 0.8964], ["Sn", 0.1715, 0.4779, 0.0399], ["Sn", 0.4263, 0.2521, 0.2971], ["Ti", 0.6139, 0.0862, 0.4939], ["O", 0.2919, 0.1679, 0.2387], ["O", 0.2587, 0.2353, 0.537], ["O", 0.1802, 0.3101, 0.0041], ["O", 0.0918, 0.3182, 0.3371], ["O", 0.9584, 0.2219, 0.8957], ["O", 0.7679, 0.3954, 0.9047], ["Sn", 0.4776, 0.5205, 0.3719], ["Sn", 0.3311, 0.6362, 0.573], ["O", 0.7178, 0.455, 0.5716], ["O", 0.8572, 0.6511, 0.2201], ["Sn", 0.6911, 0.2578, 0.257], ["O", 0.5203, 0.7467, 0.041], ["Ti", 0.5763, 0.8689, 0.1374], ["Ti", 0.5619, 0.2281, 0.7312], ["O", 0.717, 0.8293, 0.1995], ["O", 0.066, 0.6348, 0.6765], ["O", 0.8486, 0.8332, 0.7402], ["O", 0.7945, 0.2593, 0.7415]]}, "structure_after_r2scan": {"lattice_angstrom": [[11.695, 0.2, 0.011], [0.2, 11.26, 0.017], [0.011, 0.017, 11.663]], "sites_fractional": [["Ti", 0.5443, 0.8458, 0.6463], ["Sn", 0.8726, 0.4781, 0.5189], ["Ti", 0.8838, 0.9045, 0.8892], ["O", 0.1447, 0.8481, 0.727], ["Sn", 0.2561, 0.2226, 0.7183], ["O", 0.4128, 0.0848, 0.0185], ["Sn", 0.7262, 0.4404, 0.7378], ["O", 0.4575, 0.9329, 0.2154], ["O", 0.6146, 0.176, 0.8716], ["O", 0.6727, 0.1218, 0.349], ["O", 0.9238, 0.9196, 0.0638], ["Ti", 0.9532, 0.2582, 0.69], ["O", 0.0846, 0.7419, 0.3368], ["O", 0.3371, 0.3974, 0.342], ["O", 0.4213, 0.7652, 0.6297], ["O", 0.4203, 0.1791, 0.7321], ["O", 0.1726, 0.0332, 0.0506], ["O", 0.1789, 0.129, 0.8417], ["Sn", 0.3411, 0.0534, 0.5143], ["Ti", 0.6601, 0.4079, 0.0198], ["Sn", 0.1016, 0.871, 0.056], ["Sn", 0.206, 0.3681, 0.4461], ["O", 0.0226, 0.1892, 0.1226], ["O", 0.0311, 0.965, 0.8865], ["Ti", 0.8456, 0.7896, 0.1168], ["O", 0.7234, 0.2343, 0.0498], ["O", 0.9602, 0.8625, 0.5101], ["Sn", 0.3164, 0.0201, 0.1505], ["Ti", 0.4231, 0.476, 0.8436], ["O", 0.0126, 0.7317, 0.1146], ["O", 0.2745, 0.9612, 0.3924], ["O", 0.2056, 0.7503, 0.5205], ["O", 0.6442, 0.5763, 0.0256], ["O", 0.7798, 0.7823, 0.9714], ["O", 0.4967, 0.9902, 0.5723], ["Ti", 0.16, 0.4841, 0.7312], ["O", 0.5424, 0.2145, 0.1615], ["Ti", 0.1121, 0.0073, 0.7495], ["O", 0.1064, 0.3272, 0.71], ["Ti", 0.9922, 0.3002, 0.2276], ["Ti", 0.0945, 0.1812, 0.9842], ["O", 0.1173, 0.531, 0.879], ["O", 0.6153, 0.2154, 0.5881], ["O", 0.5076, 0.4118, 0.9803], ["O", 0.9037, 0.4688, 0.7165], ["Ti", 0.5559, 0.1299, 0.017], ["Ti", 0.8008, 0.2056, 0.9026], ["O", 0.5906, 0.8464, 0.7963], ["O", 0.2307, 0.8642, 0.1851], ["O", 0.454, 0.5463, 0.1885], ["O", 0.2769, 0.6093, 0.7422], ["Ti", 0.4696, 0.5862, 0.0493], ["O", 0.4961, 0.6109, 0.8542], ["O", 0.5521, 0.3939, 0.7584], ["O", 0.7039, 0.4231, 0.1734], ["O", 0.9942, 0.7309, 0.8733], ["O", 0.0025, 0.103, 0.679], ["O", 0.627, 0.9901, 0.0473], ["O", 0.6144, 0.6174, 0.3355], ["O", 0.4568, 0.1364, 0.4202], ["O", 0.8576, 0.2561, 0.2762], ["Sn", 0.9037, 0.6487, 0.7541], ["O", 0.3311, 0.5303, 0.9784], ["O", 0.4502, 0.511, 0.5335], ["Sn", 0.2466, 0.7968, 0.348], ["Ti", 0.7353, 0.557, 0.2639], ["Sn", 0.8072, 0.8491, 0.5737], ["O", 0.0159, 0.5462, 0.4242], ["O", 0.8086, 0.0425, 0.8797], ["O", 0.5597, 0.3555, 0.3372], ["O", 0.1913, 0.57, 0.1788], ["O", 0.2438, 0.046, 0.6541], ["O", 0.3013, 0.389, 0.7737], ["Sn", 0.0424, 0.7052, 0.5103], ["Ti", 0.1533, 0.7209, 0.8201], ["Sn", 0.0314, 0.6031, 0.2409], ["O", 0.2049, 0.7771, 0.9521], ["O", 0.7298, 0.004, 0.5553], ["O", 0.3608, 0.6677, 0.3847], ["O", 0.0075, 0.4474, 0.1488], ["O", 0.8125, 0.4705, 0.3615], ["O", 0.7374, 0.6147, 0.7944], ["O", 0.6574, 0.775, 0.5644], ["O", 0.2084, 0.4928, 0.5621], ["O", 0.9385, 0.3125, 0.5485], ["O", 0.8746, 0.6589, 0.5737], ["Sn", 0.633, 0.7143, 0.8989], ["Sn", 0.172, 0.4811, 0.0369], ["Sn", 0.4299, 0.249, 0.2922], ["Ti", 0.6163, 0.0927, 0.4901], ["O", 0.2961, 0.1713, 0.2312], ["O", 0.2686, 0.2327, 0.5392], ["O", 0.1784, 0.3104, 0.0001], ["O", 0.0929, 0.308, 0.3459], ["O", 0.9568, 0.2249, 0.8997], ["O", 0.7584, 0.3943, 0.9033], ["Sn", 0.4759, 0.5215, 0.3656], ["Sn", 0.3322, 0.6336, 0.571], ["O", 0.7144, 0.4606, 0.5741], ["O", 0.8588, 0.6508, 0.2203], ["Sn", 0.6937, 0.2579, 0.2463], ["O", 0.5182, 0.7565, 0.0388], ["Ti", 0.5765, 0.8727, 0.1369], ["Ti", 0.559, 0.2295, 0.7309], ["O", 0.7151, 0.8279, 0.1997], ["O", 0.0667, 0.6281, 0.6795], ["O", 0.8494, 0.8324, 0.7421], ["O", 0.7948, 0.2573, 0.7423]]}, "run_times": ["r²SCAN and HSE06 on the channel's crystal in our DFT code (4 atoms): 11 s on 16 vCPUs (Intel Xeon).", "melt, quench and vibrations of the glass with PET-MAD, 6 runs (108 atoms): 1,410 to 3,450 s each on 4 vCPUs (AMD EPYC).", "r²SCAN relaxation of the glass in our DFT code, 6 runs (108 atoms): 297 to 1,171 s each on 16 vCPUs (Intel Xeon).", "levels of the glass in our DFT code, once with HSE06 and twice with dielectric-dependent PBE0, 6 runs (108 atoms): 498 to 1,029 s each on 16 vCPUs (Intel Xeon).", "melt and quench of the insulator on the channel with PET-MAD, 10 runs (291 atoms): 561 to 1,327 s each on 16 vCPUs (AMD EPYC, Intel Xeon).", "r²SCAN relaxation of the stack in our DFT code, 10 runs (381 atoms): 349 to 1,211 s each on 16 vCPUs (Intel Xeon)."]}